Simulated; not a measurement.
{"formula": "MgGeTeO6", "space_group": "P-31c", "property": "point defect", "of": {"defect": "Li on Mg's site"}, "method": {"name": "HSE06 supercell at one k-point, with the atoms held where r²SCAN left them after a search in PBEsol, and corrected for its size", "program": "VASP 6.6.1, with our DFT code for the band gap and the permittivities, and pydefect 0.10.1 for the correction", "known_error": "Only two deep acceptors' levels were checked, which were 0.06 and 0.13 eV deeper than measured; it binds localised holes less deeply than our study in r²SCAN, by up to 2 eV in the widest gaps."}, "notes": ["Charges from +1 to −1 were calculated, in a supercell of 72 atoms whose images lie 9.9 Å apart. There, at one mean-value k-point, away from Γ, VASP relaxed ten defect structures with PBEsol, and then, with r²SCAN, the best at each charge that the defect held. A relaxation stops, often at its first step in the second functional, once it is predicted to gain under 4 meV more in the first or 8 meV in the second, and that gain is counted. One that runs out of steps may have up to 50 meV left. The size correction (after Kumagai and Oba) uses a static permittivity of 7.8 to 10.6 by axis.", "VASP then ran HSE06 on three of the defect's structures and on the perfect cell, with the atoms held. Those are the states that were stable in r²SCAN or might become so, and the hybrid hasn't tested any other charge. The valence-band top is the perfect cell's highest level, moved by r²SCAN's step from its k-point to the true top, and the gap of 4.7 eV is HSE06's by our DFT code. These values leave out spin–orbit coupling, which hardly changes the ground state's gap.", "Only the nearest neighbours are listed, so longer bonds may be left out.", "The remaining notes are on the crystal's structure and ground state.", "The gap in r²SCAN is typically 20 to 30% too narrow, by our tests."], "caution": "Some of these results are doubtful; see the notes after them.", "values": {"host_band_gap_eV": 4.73, "stable_charges": [0, -1], "further_charges_may_be_stable": true, "transition_levels": [{"charges": "0/-1", "above_valence_band_eV": 0.81, "below_conduction_band_eV": 3.92}]}, "structure": {"cell": {"a": 4.969, "c": 9.096}, "sites": [["Mg", "2b", 0, 0, 0], ["Ge", "2c", "1/3", "2/3", 0.25], ["Te", "2d", "2/3", "1/3", 0.25], ["O", "12i", 0.0045, 0.359, 0.1354]], "relaxed_in": "r²SCAN", "starting_structure": "a calculated one from the Alexandria database"}, "ground_state": {"method": "r²SCAN", "program": "our DFT code", "energy_above_hull_meV_per_atom": 0, "magnetic_order": "none"}, "notes_on_the_results": {"notes": ["As the Fermi level rises through the gap, the defect's charge goes from 0 to −1. (0/−1) lies 0.81 eV above the valence-band top and 3.92 eV below the conduction-band bottom. No positive state was found to be stable in the gap (but no starting structure put a second hole into the first one's distortion).", "Counting from the valence-band top, the study from r²SCAN's energies, in the same gap, has (0/−1) at 1.25 eV. That study's energy at a charge of 0 isn't plain r²SCAN's, whose self-interaction tends to spread a carrier. The trapped hole's energy is taken from its orbital, as calculated in the same structure without that carrier.", "At a charge of −1, it has 6 O at 2.13 to 2.24 Å, where Mg had 6 O at 2.16 Å. At a charge of 0, with one unpaired electron and 72% of the atoms' spin on one O, it has 6 O at 2.02 to 2.34 Å, where Mg had 6 O at 2.16 Å.", "With self-interaction taken out, the study in r²SCAN traps a hole 1.25 eV from the valence-band top, at a charge of 0. Methods can differ by half an eV or more on such a carrier, even on one structure.", "HSE06 often makes so wide a gap too narrow, by a few tenths of an eV or, in the widest, by over 2 eV, so levels may lie further from one edge or both than is given, and one just inside the true gap may be missed."]}, "run_times": {"this_property": ["Our DFT code, r²SCAN single point (18 atoms, 75 k-points): 8 s on 4 vCPUs (Intel Xeon Platinum 8488C).", "Our DFT code, HSE06 single point with band energies (18 atoms, 32 k-points, bands at 3 k-points): 45 s on 16 vCPUs (Intel Xeon Platinum 8488C).", "Our DFT code, r²SCAN single point with band energies (18 atoms, 144 k-points, bands at 4 k-points): 15 s on 4 vCPUs (Intel Xeon 6975P-C).", "Our DFT code, r²SCAN DFPT Γ-point phonons, permittivity and Born charges with their ground state (18 atoms, 75 k-points, further k-points of its own for the field's response): 29 s on 16 vCPUs (AMD EPYC).", "pydefect, finite-size charge corrections, 14 runs: 2 to 3 s each on 4 vCPUs, summing to 29 s.", "Its runs, timed or not, include those on the perfect crystal, and the semilocal search for the defect's structures."]}}